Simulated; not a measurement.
{"formula": "Pb2GdAl3O8", "space_group": "Pn-3m", "property": "magnetocrystalline anisotropy and orbital moments", "method": {"name": "r²SCAN with spin–orbit coupling, by second variation with a local stand-in for r²SCAN's exchange–correlation kernel in the spins' response", "program": "dft", "known_error": "We haven't tested its orbital moments against measurements."}, "notes": ["These values belong to the calculated collinear order, which may well not be the real one, and another order would have others.", "The crystal and its order are cubic, so to second order in the coupling no direction is favoured. The fourth-order constant that is left isn't calculated.", "Orbital moments are means over a site's atoms, within atomic spheres, in second variation, and positive where parallel to the atom's spin.", "The finest k-mesh has 27 points, with 443 empty bands and a smearing of 0.05 eV.", "The remaining notes are on the crystal's structure and ground state.", "The gap in r²SCAN is typically 20 to 30% too narrow, by our tests.", "With spin–orbit coupling a gap in r²SCAN is usually too narrow, so it needn't be nearer the real one than the gap without.", "r²SCAN can choose the wrong magnetic order, or give one to a crystal that really has none."], "caution": "The crystal's structure or ground state is in some doubt; see the notes after the results.", "structure": {"origin_choice": 2, "cell": {"a": 9.484}, "sites": [["Pb", "8e", 0.3836, 0.3836, 0.3836], ["Gd", "4b", 0, 0, 0], ["Al", "12f", 0.5, 0.25, 0.75], ["O", "8e", 0.1393, 0.1393, 0.1393], ["O", "24k", 0.0923, 0.0923, 0.7641]], "relaxed_in": "r²SCAN", "starting_structure": "a measured one from the Crystallography Open Database"}, "values": {"anisotropy_constant_MJ_per_m3": null, "spin_magnetisation_T": 0.38, "orbital_moments_μB": {"spins along a": {"Gd": 0.012}}}, "ground_state": {"method": "r²SCAN", "program": "dft", "energy_above_hull_meV_per_atom": 22, "magnetic_order": "ferromagnetic", "kind_of_order_is_decided_in_this_method": false}, "notes_on_the_results": {"notes": ["Spin–orbit coupling is added to the collinear state by second variation. In r²SCAN the spin moments within atomic spheres are Gd 6.86 μB. Without spin–orbit coupling, and on a rough k-mesh, the gap is about 3.5 eV.", "The remaining notes are on the crystal's structure and ground state.", "The magnetic order is undecided, since the lowest states are too close to rank with confidence.", "The ground state's band edges weren't searched for again with spin–orbit coupling, so its gap with that may be too wide."]}, "run_times": {"this_property": ["r²SCAN single point with force-theorem magnetic anisotropy (56 atoms, 3×3×3 k-mesh, spin-polarised): 2.4 min on 16 vCPUs (AMD EPYC)."]}}